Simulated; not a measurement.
{"formula": "Mn3PaO6", "space_group": "P1", "property": "effective masses", "method": {"name": "r²SCAN+U without spin–orbit coupling or phonons, as the bare bands' conductivity masses, averaged over each edge's carriers at 300 K", "program": "The DFT code and BoltzTraP2 26.3.1"}, "notes": ["A carrier's mass is the harmonic mean over directions.", "The distance to the next band is the least at one k-point, among the states within 0.1 eV of the edge.", "The moments are held in their order, which a real crystal may have lost at 300 K. Another order, even of nearly the same energy, can halve or double a heavy mass.", "Values are capped at 50 mₑ. A heavier mass is only rough, and the interpolation's noise can make it far too light.", "These masses can depend strongly on the U, and with the same U two codes differed by a quarter in one of our tests. Real carriers in such a crystal may hop as small polarons, which are left out.", "In reality an actinide's 5f bands are much changed by spin–orbit coupling and by correlation, which are left out, so the figures for any edge that is made of them are only a rough guide.", "The remaining notes are on the crystal's structure and ground state.", "Few compounds of Pa have been made, so a missing competing phase is likelier than usual.", "In our tests on oxides of divalent Mn or Ni, the gap in r²SCAN with a U was mostly too narrow, by up to 1.8 eV.", "r²SCAN+U can choose the wrong magnetic order, or give one to a crystal that really has none.", "With a U, an order of the d orbitals can distort a crystal far more than it really does."], "caution": "Some of these results are doubtful; see the notes after them.", "values": {"electron_mass_mₑ": 4.8, "electron_masses_by_direction_mₑ": {"along c": 1.9, "at 2° from a": 12, "normal to the ac plane": "over 50"}, "electron_density_of_states_mass_mₑ": 8.5, "effective_density_of_conduction_states_at_300_K_per_cm3": 6.2e+20, "distance_to_the_next_conduction_band_of_its_spin_eV": 0.95, "hole_mass_mₑ": 6.6, "hole_masses_by_direction_mₑ": {"at 20° from [10−1]": 3.2, "at 23° from b": 9.9, "at 24° from the normal to the bc plane": 22}, "hole_density_of_states_mass_mₑ": 8.2, "effective_density_of_valence_states_at_300_K_per_cm3": 5.9e+20, "distance_to_the_next_valence_band_of_its_spin_eV": 0.02}, "structure": {"cell": {"a": 5.359, "b": 5.46, "c": 5.684, "alpha": 61.67, "beta": 89.15, "gamma": 61.54}, "sites": [["Mn", "1a", 0, 0, 0], ["Mn", "1a", 0.211, 0.5667, 0.631], ["Mn", "1a", 0.4804, 0.0182, 0.4623], ["Pa", "1a", 0.6997, 0.5906, 0.1043], ["O", "1a", 0.1046, 0.1003, 0.2606], ["O", "1a", 0.2781, 0.0831, 0.8042], ["O", "1a", 0.405, 0.4776, 0.3124], ["O", "1a", 0.6069, 0.5055, 0.7917], ["O", "1a", 0.801, 0.8267, 0.2762], ["O", "1a", 0.9073, 0.8194, 0.8115]], "relaxed_in": "r²SCAN+U (U = 1.7 eV on Mn)", "starting_structure": "a calculated one from the Alexandria database"}, "ground_state": {"method": "r²SCAN+U", "program": "dft", "energy_above_hull_meV_per_atom": 86, "magnetic_order": "antiferromagnetic"}, "notes_on_the_results": {"notes": ["Electrons: 1.85 mₑ along c, 12.2 at 2° from a and 1000 normal to the ac plane, with a harmonic mean of 4.82. Their density-of-states mass, with all bands and valleys, is 8.50 mₑ. At the edge's own wavevector, the next band of its spin lies 1.07 eV higher. Among the states within 0.1 eV of the edge, that vertical distance falls to about 0.95 eV.", "The gap of these bands, 1.34 eV, is well under HSE06's, 2.52, but HSE06 can overstate the gaps of such compounds, so either may be the nearer.", "The magnetic cell is twice as large as the crystal's primitive cell. That folds the bands, so the next band can be the same one, brought from another wavevector.", "The remaining notes are on the crystal's structure and ground state.", "The crystal's relaxation began in space group R3 with 10 atoms in the primitive cell, and didn't keep that symmetry.", "Against the structure on which the magnetic orders were first compared, the lowest one's relaxation strains the crystal by up to 3.7% and shifts atoms by up to 0.16 Å."], "on_the_method": {"known_error": "We have no test on magnets or on bands as narrow as its electrons' and holes', whose masses depend strongly on the functional and the U, and whose real carriers often hop as small polarons."}}, "run_times": {"this_property": ["r²SCAN+U single point with band energies, 6 runs (20 atoms, 168 k-points, spin-polarised): from 79 s (bands at 2 k-points) to 2.7 min (bands at 320 k-points) on 16 vCPUs (AMD EPYC), summing to 14 min.", "BoltzTraP2, band interpolation and Boltzmann transport (20 atoms, 10 bands, 600 irreducible k-points): 11 s on 4 vCPUs (AMD EPYC).", "Together these used 3.8 vCPU-hours."]}}